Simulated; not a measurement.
{"formula": "La2CoSn2", "space_group": "C2/m", "property": "electric field gradients and quadrupole couplings", "method": {"name": "r²SCAN", "program": "dft", "known_error": "In our tests on 74 crystals, none a known magnet or with a U, 83 quadrupole couplings lay typically 10% from the measured ones, but small ones can be far off, and in four salts with nearly degenerate d orbitals Fe's Mössbauer splittings were mostly 1.6 to 3 times too large."}, "notes": ["The gradients are for atoms at rest. Vzz is the tensor's principal value of largest size. A coupling is the size of eQVzz/h, for the isotope's tabulated quadrupole moment Q (Stone, IAEA, INDC(NDS)-0833, 2021). A site's number counts its element's sites in the structure's order.", "Spin–orbit coupling is left out, which can move the gradients at and beside Sn. In our tests it moved some heavy elements' by next to nothing, and Bi's in Bi₂Se₃ by over half.", "The gradients are those of the magnetic state, whose order, uneven filling of the orbitals or slight distortion can give a site a gradient or an asymmetry that the structure's symmetry forbids. Where it makes a site's atoms differ, the largest is given. An NQR line leaves out the hyperfine field of that order, which would split it.", "The remaining notes are on the crystal's structure and ground state.", "r²SCAN puts the magnetic metals Cr, Fe and Co too low in energy beside many of their compounds, so one that has been made can seem unstable, most of all where that element is among its competing phases.", "r²SCAN can give a metal moments that are too large, or that the real one lacks, and can choose the wrong order."], "caution": "Some of these results are doubtful; see the notes after them.", "structure": {"cell": {"a": 11.62, "b": 4.672, "c": 11.804, "beta": 120.94}, "sites": [["La", "4i", 0.0843, 0, 0.3898], ["La", "4i", 0.3198, 0, 0.8418], ["Co", "4i", 0.4129, 0, 0.1759], ["Sn", "4i", 0.0849, 0, 0.9336], ["Sn", "4i", 0.3697, 0, 0.3761]], "relaxed_in": "r²SCAN", "starting_structure": "a guess, made by putting other elements into a known structure and scaling its cell"}, "values": {"sites": {"La1": {"Vzz_1e21_V_per_m2": 1.47, "asymmetry": 0.29, "isotope": "139La", "quadrupole_coupling_size_MHz": 7.33, "highest_NQR_line_MHz": 1.56}, "La2": {"Vzz_1e21_V_per_m2": 2.05, "asymmetry": 0.77, "isotope": "139La", "quadrupole_coupling_size_MHz": 10.2, "highest_NQR_line_MHz": 2.05}, "Co": {"Vzz_1e21_V_per_m2": 3.37, "asymmetry": 0.44, "Vzz_axis": "at 77° to its shortest bond (to Sn)", "isotope": "59Co", "quadrupole_coupling_size_MHz": 34.2, "highest_NQR_line_MHz": 7.19}, "Sn1": {"Vzz_1e21_V_per_m2": 19.7, "asymmetry": 0.34}, "Sn2": {"Vzz_1e21_V_per_m2": 17.6, "asymmetry": 0.04}}}, "ground_state": {"method": "r²SCAN", "program": "dft", "energy_above_hull_meV_per_atom": 123, "magnetic_order": "antiferromagnetic"}, "notes_on_the_results": {"notes": ["By Löwdin's projections, Co's d orbitals hold 7.74 electrons, and dxy + dx²−y² − (dxz + dyz)/2 − dz² is −0.05, with z along the axis of Vzz. These counts move charge from anions to cations, so they compare only between sites with like neighbours, and to about 0.03 electron. A positive imbalance makes Vzz more positive, but uneven p orbitals, which aren't counted, often outweigh it.", "At La1, La2, Sn1 and Sn2, a coarser mesh of k-points may change the gradient by up to a quarter, or by 0.04 × 10²¹ V/m² where it is small.", "The remaining notes are on the crystal's structure and ground state.", "The crystal's relaxation moved far from the starting structure."]}, "run_times": {"this_property": ["r²SCAN single point with electric field gradients, 2 runs (20 atoms, spin-polarised): 83 s (192 k-points) and 3.4 min (405 k-points) on 16 vCPUs (AMD EPYC).", "r²SCAN single point (20 atoms, 242 k-points, spin-polarised): 2.6 min on 16 vCPUs (AMD EPYC).", "Together these used 2.0 vCPU-hours."]}}